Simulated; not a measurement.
{"formula": "KZnP", "space_group": "P-6m2", "property": "orbital make-up of the electronic states", "method": {"name": "r²SCAN+rVV10, with Löwdin's projections of the states", "program": "our DFT code", "known_error": "In our tests on 61 crystals, our DFT code and VASP agreed within 0.05 eV on a centre and 1 point on a share nine times in ten, but another choice of orbitals often changes a share by 10 to 60% of itself, and typically moves a centre by 0.1 eV, or by 0.3 for an early metal's d and 0.7 for a metal's p."}, "notes": ["Our DFT code projects the states on free atoms' orbitals, made orthogonal by Löwdin's method, and our own script averages over energy, so counts and shares are approximate.", "A shell's centre is the mean energy of the middle 80% of its filled states, over all its element's atoms, and its marks are the means around their 10% and 90% points. Its count includes its share of the bonds, so a formally empty shell has one too.", "In our tests against measurement (in arXiv:1505.05245 and arXiv:2007.11150), r²SCAN put the d states of Zn and Cd 1.6 to 3.2 eV too high.", "Energies are from the valence-band top, and states are counted down to −17 eV. A shell may have gaps between its marks, so its centre is a mean and needn't be a level. Weight in a distant band can pull a mark far out, and the centre too.", "The shares of the highest filled and the lowest empty state are means over any states that are degenerate with them. Those within 0.3 eV can differ, since a flatter band nearby can outweigh that state.", "The remaining notes are on the crystal's structure and ground state.", "The gap in r²SCAN+rVV10 is typically 20 to 30% too narrow, by our tests."], "caution": "Some of these results are doubtful; see the notes after them.", "structure": {"cell": {"a": 4.04, "c": 5.06}, "sites": [["K", "1a", 0, 0, 0], ["Zn", "1d", "1/3", "2/3", 0.5], ["P", "1f", "2/3", "1/3", 0.5]], "relaxed_in": "r²SCAN+rVV10", "starting_structure": "a calculated one from the Alexandria database"}, "values": {"filled_shells": {"K 3p": {"electrons_per_atom": 6.0, "centre_eV": -14.54, "lower_mark_eV": -14.7, "upper_mark_eV": -14.5}, "Zn 3d": {"electrons_per_atom": 10.0, "centre_eV": -7.12, "lower_mark_eV": -7.3, "upper_mark_eV": -6.8}, "P 3p": {"electrons_per_atom": 4.7, "centre_eV": -2.19, "lower_mark_eV": -5.3, "upper_mark_eV": -0.9}}, "shares_within_0.3_eV_of_the_valence_band_top_percent": {"P 3p": 85, "Zn 3d": 6, "the rest": 8}, "shares_within_0.3_eV_of_the_conduction_band_bottom_percent": {"P 3p": 3, "the rest": 97}, "shares_of_the_highest_filled_state_percent": {"P 3p": 87, "Zn 3d": 6, "the rest": 7}, "shares_of_the_lowest_empty_state_percent": {"the rest": 100}}, "ground_state": {"method": "r²SCAN+rVV10", "program": "our DFT code", "energy_above_hull_meV_per_atom": 8, "magnetic_order": "none"}, "notes_on_the_results": {"notes": ["The highest energy at which K 3p holds most of the states is −14.44 eV, and the next band begins 3.20 eV above that.", "The rest of the states lies in shells that aren't named, such as most elements' outer s, or in no orbital, as between the atoms. At the conduction-band bottom it is so large that the named shells are a poor description. Most metals' empty p shells aren't projected on, so their neighbours' counts and shares take in part of that weight.", "The remaining notes are on the crystal's structure and ground state.", "The crystal lies 8 meV per atom above another structure of this formula, a measured one (COD 7221374) in space group P6_3/mmc."]}, "run_times": {"this_property": ["Our DFT code, r²SCAN+rVV10 single point with density of states (3 atoms, 245 k-points, 2,816-point k-mesh for the density of states): 25 s on 4 vCPUs (Intel Xeon)."]}}